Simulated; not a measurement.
{"formula": "RbCaAs", "space_group": "P4/nmm", "property": "electric field gradients and quadrupole couplings", "method": {"name": "r²SCAN+rVV10", "program": "dft", "known_error": "In our tests on 74 crystals, 83 quadrupole couplings of various elements lay typically 10% from the measured ones, and within 25% four times in five, though small ones can be far off."}, "notes": ["The gradients are for atoms at rest. Vzz is the tensor's principal value of largest size. A coupling is the size of eQVzz/h, for the isotope's tabulated quadrupole moment Q (Stone, IAEA, INDC(NDS)-0833, 2021).", "The remaining notes are on the crystal's structure and ground state.", "The gap in r²SCAN+rVV10 is typically 20 to 30% too narrow, by our tests."], "values": {"sites": {"Rb": {"Vzz_1e21_V_per_m2": -1.71, "asymmetry": 0.0, "isotope": "87Rb", "quadrupole_coupling_size_MHz": 5.51, "highest_NQR_line_MHz": 2.76}, "Ca": {"Vzz_1e21_V_per_m2": 2.14, "asymmetry": 0.0, "isotope": "43Ca", "quadrupole_coupling_size_MHz": 2.11, "highest_NQR_line_MHz": 0.452}, "As": {"Vzz_1e21_V_per_m2": 3.07, "asymmetry": 0.0, "Vzz_axis": "along c", "isotope": "75As", "quadrupole_coupling_size_MHz": 23.1, "highest_NQR_line_MHz": 11.5}}}, "structure": {"origin_choice": 2, "cell": {"a": 5.114, "c": 7.887}, "sites": [["Rb", "2c", 0.25, 0.25, 0.3733], ["Ca", "2a", 0.75, 0.25, 0], ["As", "2c", 0.25, 0.25, 0.8135]], "relaxed_in": "r²SCAN+rVV10", "starting_structure": "a calculated one from the Materials Project"}, "ground_state": {"method": "r²SCAN+rVV10", "program": "dft", "energy_above_hull_meV_per_atom": 0, "magnetic_order": "none"}, "notes_on_the_results": {"notes": ["By Löwdin's projections, As's p orbital along the axis of Vzz holds 1.49 electrons, and the two across it 1.51 each on average. These counts move charge from anions to cations, so they compare only between sites with like neighbours, and to about 0.03 electron. In our tests an imbalance of under 0.2 electron followed the gradient poorly."]}, "run_times": {"this_property": ["r²SCAN+rVV10 single point with electric field gradients (6 atoms, 192 k-points): 11 s on 4 vCPUs (AMD EPYC).", "r²SCAN+rVV10 single point (6 atoms, 192 k-points): 14 s on 4 vCPUs (AMD EPYC).", "Together these used 1.7 vCPU-minutes."]}}